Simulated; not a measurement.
{"formula": "MgCrVS4", "space_group": "Imma", "property": "phonon spectrum", "method": {"name": "harmonic phonons by finite displacements in r²SCAN", "program": "The DFT code for the forces and phonopy 4.13 for the interpolation, with our own scripts for the force constants and sums", "known_error": "In our tests of r²SCAN on magnetic insulators, mostly with a U, the highest optical frequency at Γ, without any longitudinal shift, was typically 1% from the measured one and at worst 35% (17 crystals), and the entropy, which lacks the spins' part, up to 22% too low (4)."}, "notes": ["The force constants are from frozen waves at 6 distinct wavevectors, on a superlattice that is at least 14 Å across. The softest waves were calculated again with more k-points.", "Its magnetic state has less symmetry than its space group, as has any distortion that comes with it, which can split modes, and where it makes two kinds of one named point, the softer is listed.", "The sums over the modes are given whether or not the crystal survives to each temperature, and leave out anharmonicity, thermal expansion and the spins' part.", "An instability between the calculated wavevectors could be missed, as could a weak one to a uniform strain.", "The Debye temperature is that of a Debye spectrum with the same mean frequency, and can lie far from the usual one, which rests on the sound waves.", "Wavevectors q are in the reciprocal axes of the conventional cell.", "The remaining notes are on the crystal's structure and ground state.", "r²SCAN can choose the wrong magnetic order, or give one to a crystal that really has none."], "caution": "Some of these results are doubtful; see the notes after them.", "structure": {"cell": {"a": 7.116, "b": 7.211, "c": 10.395}, "sites": [["Mg", "4e", 0, 0.25, 0.6254], ["Cr", "4a", 0, 0, 0], ["V", "4c", 0.25, 0.25, 0.25], ["S", "8h", 0, 0.0186, 0.2335], ["S", "8i", 0.2272, 0.25, 0.0131]], "relaxed_in": "r²SCAN", "starting_structure": "a calculated one from the Alexandria database"}, "values": {"has_imaginary_modes": null, "highest_frequency_cm-1": 408, "optical_frequencies_at_gamma_cm-1": [112, 113, 127, 130, 146, 147, 180, 182, 186, 186, 190, 193, 214, 227, 238, 242, 243, 261, 269, 276, 280, 282, 286, 286, 287, 292, 293, 302, 302, 307, 310, 363, 372, 373, 378, 378, 380, 385, 386], "frequencies_at_zone_boundary_cm-1": {"q = (1/2, 0, 1/2)": [14, 67, 85, 90, 103, 120, 148, 152, 156, 160, 166, 174, 188, 199, 213, 219, 224, 237, 241, 244, 255, 256, 259, 260, 271, 274, 277, 279, 286, 291, 296, 303, 303, 311, 357, 366, 369, 377, 379, 381, 387, 408], "q = (1/2, 1/2, 0)": [24, 74, 91, 93, 121, 130, 142, 155, 159, 163, 168, 170, 193, 195, 206, 212, 227, 235, 240, 240, 253, 255, 259, 260, 265, 272, 274, 281, 287, 292, 298, 304, 321, 325, 352, 354, 370, 370, 379, 382, 396, 396], "q = (0, 1/2, 1/2)": [65, 70, 90, 108, 113, 117, 143, 153, 162, 165, 168, 186, 191, 217, 219, 228, 228, 230, 237, 240, 248, 260, 262, 270, 272, 280, 284, 285, 286, 296, 300, 306, 312, 320, 354, 372, 375, 375, 376, 384, 387, 402], "q = (0, 0, 1)": [90, 90, 94, 101, 130, 148, 150, 156, 157, 160, 162, 191, 197, 207, 211, 222, 227, 232, 232, 236, 240, 240, 265, 267, 268, 269, 283, 286, 291, 300, 306, 307, 322, 331, 349, 355, 364, 371, 375, 378, 400, 408]}, "dispersion_cm-1": {"(ζ, 0, 0)": {"ζ = 0": [0, 0, 0, 112, 113, 127, 130, 146, 147, 180, 182, 186, 186, 190, 193, 214, 227, 238, 242, 243, 261, 269, 276, 280, 282, 286, 286, 287, 292, 293, 302, 303, 307, 310, 363, 372, 373, 378, 378, 380, 385, 386], "ζ = 1/2*": [35, 68, 105, 108, 112, 126, 127, 152, 154, 159, 162, 181, 187, 199, 206, 222, 227, 233, 242, 243, 244, 252, 257, 258, 265, 278, 280, 283, 289, 291, 297, 300, 309, 314, 355, 367, 370, 374, 378, 381, 391, 404], "ζ = 1": [90, 90, 94, 101, 130, 148, 150, 156, 157, 160, 162, 191, 197, 207, 211, 222, 227, 232, 232, 236, 240, 240, 265, 267, 268, 269, 283, 286, 291, 300, 306, 307, 322, 331, 349, 355, 364, 371, 375, 378, 400, 408]}, "(0, ζ, 0)": {"ζ = 0": [0, 0, 0, 112, 113, 127, 130, 146, 147, 180, 182, 186, 186, 190, 193, 214, 227, 238, 242, 243, 261, 269, 276, 280, 282, 286, 286, 287, 292, 293, 302, 303, 307, 310, 363, 372, 373, 378, 378, 380, 385, 386], "ζ = 1/2*": [56, 86, 102, 109, 122, 125, 136, 147, 150, 158, 172, 194, 194, 206, 217, 225, 232, 237, 238, 242, 246, 250, 264, 272, 274, 278, 281, 285, 289, 291, 295, 307, 316, 326, 356, 370, 372, 374, 378, 386, 393, 397], "ζ = 1": [90, 90, 94, 101, 130, 148, 150, 156, 157, 160, 162, 191, 197, 207, 211, 222, 227, 232, 232, 236, 240, 240, 265, 267, 268, 269, 283, 286, 291, 300, 306, 307, 322, 331, 349, 355, 364, 371, 375, 378, 400, 408]}, "(0, 0, ζ)": {"ζ = 0": [0, 0, 0, 112, 113, 127, 130, 146, 147, 180, 182, 186, 186, 190, 193, 214, 227, 238, 242, 243, 261, 269, 276, 280, 282, 286, 286, 287, 292, 293, 302, 303, 307, 310, 363, 372, 373, 378, 378, 380, 385, 386], "ζ = 1/2*": [51, 55, 92, 116, 119, 121, 131, 152, 152, 161, 171, 186, 189, 198, 216, 220, 229, 236, 240, 244, 251, 258, 266, 268, 268, 278, 286, 290, 292, 296, 302, 311, 314, 320, 354, 366, 368, 375, 378, 378, 393, 399], "ζ = 1": [90, 90, 94, 101, 130, 148, 150, 156, 157, 160, 162, 191, 197, 207, 211, 222, 227, 232, 232, 236, 240, 240, 265, 267, 268, 269, 283, 286, 291, 300, 306, 307, 322, 331, 349, 355, 364, 371, 375, 378, 400, 408]}}, "density_of_states": {"bin_width_cm-1": 25, "percent_of_modes": [0, 1, 2, 3, 6, 6, 8, 6, 7, 11, 11, 13, 7, 1, 9, 9, 1]}, "mean_frequency_cm-1": 244, "mean_frequency_by_element_cm-1": {"Mg": 262, "Cr": 230, "V": 195, "S": 255}, "debye_temperature_of_the_mean_frequency_K": 468, "widest_gap_cm-1": 17, "branch_groups": [{"branches": 34, "range_cm-1": [0, 331], "kinetic_energy_percent": {"S": 55, "V": 17, "Cr": 17, "Mg": 12}}, {"branches": 8, "range_cm-1": [348, 408], "kinetic_energy_percent": {"S": 68, "Mg": 25}}], "zero_point_energy_meV_per_atom": 45.4, "vibrational_free_energy_meV_per_atom": {"50 K": 45, "100 K": 43, "200 K": 31, "298 K": 10, "600 K": -96, "1000 K": -295}, "vibrational_entropy_J_per_K_mol_atoms": {"50 K": 1.6, "100 K": 6.2, "200 K": 16.6, "298 K": 24.9, "600 K": 41.2, "1000 K": 53.7}, "isochoric_heat_capacity_J_per_K_mol_atoms": {"50 K": 3.4, "100 K": 10.7, "200 K": 19.1, "298 K": 22.0, "600 K": 24.2, "1000 K": 24.7}, "isochoric_specific_heat_at_298_K_J_per_g_K": 0.602, "mean_on_site_force_constant_N_per_m": {"Mg": 112, "Cr": 185, "V": 138, "S": 138}, "rms_displacement_along_one_axis_at_298_K_Å": null, "rms_displacement_along_one_axis_at_0_K_Å": null, "rms_displacement_by_axis_at_298_K_Å": null}, "ground_state": {"method": "r²SCAN", "program": "dft", "energy_above_hull_meV_per_atom": 31, "magnetic_order": "ferromagnetic"}, "notes_on_the_results": {"notes": ["With so small a gap the electrons are smeared by 0.15 eV, as a metal's are, which can put some of them across it.", "The band gap in r²SCAN is too small for Born charges, so the LO–TO splitting is left out near Γ, and the top of each band of modes may be too low. So may the highest frequency, and any gap between the bands may be too wide or not be real.", "No mode is imaginary at the wavevectors that were calculated. Between them the interpolation dips to 12i cm⁻¹ in a few modes, which is probably its own error.", "The zone's boundary is listed only where a wave doubles the cell. The softest mode there has 55% of its kinetic energy on S, 25% on V and 18% on Cr. V moves furthest.", "The displacements are unsettled and may be far off, and the sums at 50 to 200 K are less sure than the rest, since they rest on the longest waves, which the interpolation makes too soft.", "A mode at Γ or on the zone's boundary is too soft, beside the calculation's noise, to be sure of its frequency or that it's real.", "The forces are those of its calculated ferromagnetic order at 0 K.", "The dispersion's lines are in the reciprocal axes of the conventional cell, and run from Γ up to the wave that doubles the primitive cell. A point with * is interpolated, which is least sure for the lowest branches, and can make a real mode imaginary. The moments make some equivalent directions unlike. Each line is only one of those, and its indices don't say which. Here the interpolation may well make the lowest modes too soft. Without the LO–TO splitting, its longitudinal modes may be too low at ζ = 0, and any interpolated point is less sure.", "The remaining notes are on the crystal's structure and ground state.", "The crystal's relaxation began in space group Imm2 with 14 atoms in the primitive cell, and ended within 0.03 Å of the higher symmetry of space group Imma.", "A distortion to a lower symmetry strains the crystal by up to 0.5%, which is averaged out in the structure that is given.", "Calculated moments can open a gap as narrow as this crystal's in one that is really a metal, as r²SCAN's do in TaSe₂, though a real gap may also be wider."]}, "run_times": {"this_property": ["r²SCAN single point, 166 runs (spin-polarised): from 38 s (14 atoms, 192 k-points) to 11 min (28 atoms, 192 k-points) on 16 vCPUs, summing to 12 h.", "phonopy, phonon spectrum and thermal properties from given force constants (14 atoms): 3 s on 4 vCPUs (Intel Xeon).", "phonopy, phonon density of states from given force constants (14 atoms): 2 s on 4 vCPUs (Intel Xeon).", "phonopy, phonon dispersion from given force constants (14 atoms): 2 s on 4 vCPUs (Intel Xeon).", "Together these used 198 vCPU-hours."]}}